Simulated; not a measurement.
{"material": "amorphous Ge₃₉Te₆₁", "nominal_atomic_percent": {"Ge": 39.0, "Te": 61.0}, "how_its_cells_were_made": "A learned potential (a NEP) cooled 6 melts of about 100 atoms (starting temperature 1200 K) at 0.7 to 2.1 K/ps, under 0.3 GPa, and another, PET-MAD, annealed them. VASP, in r²SCAN+rVV10 without spin, then relaxed each glass's atoms and volume at 0 K. The melts were cooled under a load, which was chosen to bring six trial glasses near their measured densities. So fast a quench leaves more disorder than a real glass has, and the composition may really crystallise or unmix.", "cell": "Number 4 of 6. One cell's values scatter about the glass's.", "atoms_in_the_cell": {"Ge": 39, "Te": 61}, "structure": {"method": "A learned potential's quench, last relaxed in r²SCAN+rVV10 by our DFT code.", "cubic_cell_side_angstrom": 14.721, "positions_angstrom": {"Ge": [[10.39, 2.14, 7.96], [3.56, 3.11, 0.57], [1.88, 13.92, 14.02], [9.94, 1.01, 12.06], [7.98, 7.97, 5.05], [0.01, 3.23, 2.16], [6.22, 5.83, 0.9], [13.77, 14.49, 11.59], [11.76, 10.9, 11.67], [7.66, 2.34, 0.2], [12.03, 3.2, 14.0], [10.93, 11.25, 4.09], [12.6, 14.43, 3.51], [2.14, 14.4, 7.22], [1.39, 9.33, 14.49], [2.53, 14.53, 10.75], [10.22, 13.13, 0.5], [1.94, 3.14, 5.79], [9.65, 14.59, 7.22], [4.18, 7.19, 10.1], [8.28, 5.49, 4.46], [12.74, 8.04, 9.93], [1.17, 7.07, 6.32], [6.0, 9.82, 7.66], [0.57, 10.6, 10.84], [7.84, 9.74, 1.4], [2.02, 3.21, 9.41], [0.75, 6.2, 10.29], [11.47, 4.64, 10.53], [3.05, 11.12, 5.53], [12.33, 9.28, 0.85], [8.88, 1.94, 3.98], [12.68, 6.93, 3.87], [4.16, 10.21, 2.18], [9.18, 12.81, 8.89], [5.45, 2.71, 3.97], [5.03, 8.78, 13.58], [9.02, 8.8, 14.16], [0.34, 10.0, 3.54]], "Te": [[3.56, 9.42, 11.58], [13.48, 4.64, 12.4], [5.9, 11.02, 0.05], [0.25, 0.65, 2.66], [6.88, 3.72, 5.89], [2.69, 8.68, 4.52], [3.23, 0.61, 1.19], [3.04, 5.07, 11.47], [13.58, 8.62, 5.74], [7.48, 11.22, 5.97], [3.49, 1.26, 4.85], [12.82, 12.09, 2.33], [9.34, 11.12, 13.06], [5.93, 7.38, 6.74], [11.09, 7.25, 14.26], [13.3, 10.38, 8.93], [0.86, 12.46, 5.45], [5.54, 3.54, 13.56], [7.15, 7.27, 13.04], [8.19, 14.52, 13.88], [12.32, 4.14, 1.72], [1.25, 4.2, 0.03], [12.1, 14.19, 6.17], [3.79, 11.13, 8.01], [7.84, 14.62, 5.47], [8.68, 11.98, 2.55], [4.91, 12.17, 4.04], [8.78, 7.52, 8.72], [10.72, 8.71, 3.03], [10.52, 0.65, 2.23], [11.13, 13.31, 10.57], [1.88, 11.48, 1.36], [10.34, 7.65, 10.98], [7.09, 9.91, 10.06], [6.4, 8.11, 2.87], [9.66, 3.7, 13.0], [1.87, 8.14, 8.78], [6.76, 12.71, 10.0], [13.13, 5.89, 8.5], [8.53, 4.7, 1.92], [14.53, 7.89, 1.65], [0.31, 1.65, 7.1], [3.39, 7.56, 0.46], [12.29, 0.56, 13.78], [7.72, 1.19, 10.33], [10.75, 5.36, 5.51], [6.68, 0.99, 2.42], [0.66, 13.33, 9.3], [14.39, 8.12, 12.0], [0.57, 4.8, 4.24], [3.89, 13.09, 12.39], [7.2, 3.86, 10.26], [13.97, 12.03, 12.94], [9.13, 4.6, 8.29], [4.0, 1.33, 9.27], [12.19, 2.1, 9.79], [3.19, 4.71, 7.43], [11.58, 2.6, 5.61], [9.88, 10.81, 7.37], [1.13, 1.37, 12.35], [4.24, 4.6, 2.69]]}}, "density": {"method": "The volume that VASP's r²SCAN+rVV10 gave after the learned potential's quench.", "known_error": "It was about 4% under the measured density in 32 chalcogenide glasses and films.", "g_per_cm3": 5.53}, "thermal_conductivity": {"method": "Calculated by the harmonic theory of Allen and Feldman, in r²SCAN+rVV10 without spin, by our plane-wave PAW DFT code. That relaxed the cell's atoms again at its volume, to 0.003 eV/Å, and found its force constants by perturbation theory, at 300 eV and Γ. They were interpolated to 4×4×4 wavevectors. The long-ranged forces of the Born charges are left out in this cell, where the filled and empty levels at that k-point, which may be a defect's, lie within 0.5 eV, and the levels there are smeared by 0.05 eV. A mode's diffusivity sums its couplings to the others by the heat flux, and we gave that sum's delta function a Gaussian's standard deviation of 0.29 meV, which is four spacings of the lower half of the modes. The modes have Bose–Einstein statistics, and the structure is frozen at every temperature. Anharmonicity, the long free paths of sound waves, any electrons' heat and a film's interfaces are left out.", "known_error": "It usually reads low, and it failed its check on changes. For about 35 chalcogenide glasses and films at room temperature, it gave a median of about 0.75 of the measured value, and 0.6 to 1.15 for eight in ten. Most bulk selenides read about 0.7, as did Ge₂Sb₂Te₅, the best-measured film, while one laboratory's films and two Te-rich glasses mostly read high. It followed the changes among bulk Ge–Ga–Se glasses, but among like tellurides it did worse than assuming none. Other temperatures are unchecked, and many such glasses soften or crystallise below 600 K.", "at_300_k_w_per_m_k": 0.162, "along_x_y_and_z_at_300_k_w_per_m_k": [0.163, 0.152, 0.17], "by_temperature_w_per_m_k": {"100 K": 0.152, "150 K": 0.158, "200 K": 0.16, "250 K": 0.161, "300 K": 0.162, "400 K": 0.162, "500 K": 0.163, "600 K": 0.163}}, "notes_on_the_results": {"remarks": ["4 of the 6 melts showed Bragg peaks at first, and ended amorphous only when cooled again, faster."]}, "run_times": ["r²SCAN+rVV10 relaxation, perturbation theory and Allen–Feldman sums in our DFT code (100 atoms): 1,095 s on 16 vCPUs (AMD EPYC)."]}